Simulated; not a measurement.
{"reaction": "SiCpF3 → SiCpF2 + F", "what": "Loss of F from (cyclopentadienyl)trifluorosilane as a radical, in the gas", "ligands": {"Cp": "cyclopentadienyl"}, "about": "Each species is calculated as one uncharged molecule in vacuum, in its lowest form found, whatever its form in a real solid, liquid or vapour. Molecules are chosen to fill series, and some have never been made.", "series": ["Loss of F from MCpF3 as a radical, in the gas", "Loss of X from SiCpX3 as a radical, in the gas", "Loss of F from SiF3Z as a radical, in the gas"], "method": {"program": "The DFT code, in Gaussian basis sets, with all electrons and scalar relativity (X2C).", "structures": "Shapes, conformers and spins were searched with the learned potential OrbMol-v2. The lowest few of each spin were then relaxed in PBE0-D3(BJ), which also gave the harmonic vibrations. That used x2c-TZVPPall on C and H, and the energies' basis on other atoms.", "energies": "Single points on those structures, each with a search for lower electronic states, in x2c-TZVPPall (quadruple zeta from K on) with added diffuse functions, and with no counterpoise correction. Open shells are unrestricted, and so is a singlet where that lowers it. Each species has the spin that is lowest in ωB97M-V, which is the main method. ωB97M(2) is a double hybrid.", "CCSD(T)": "On restricted Hartree–Fock orbitals, in x2c-TZVPPall, plus MP2's change on going to x2c-QZVPPall with added diffuse functions. Hf to Hg instead have cc-pwCVTZ-PP and cc-pwCVQZ-PP, with core potentials. The valence is correlated, with any shells just under it, and the rest is frozen. It isn't extrapolated to a complete basis.", "thermal_terms": "An ideal gas at 1 bar, of rigid rotors with PBE0-D3(BJ)'s unscaled harmonic vibrations. The entropy of modes under about 100 cm⁻¹ is damped by Grimme's formula. Only one conformer counts, so entropies and free energies of floppy molecules are rough. All the methods share these terms, and the spin–orbit shift.", "charges_and_bond_orders": "Intrinsic charges and spin populations come from the DFT code's own form of intrinsic atomic orbitals, and bond orders are Wiberg–Mayer indices in similar orbitals.", "spin_orbit_coupling": "Only degenerate radicals' first-order lowering is counted, from their PBE0 orbitals, or for a free atom from the DFT code's built-in PBE atom."}, "check_against_measurements": "On 36 measured main-group bond enthalpies (nearly all to H, halogens or alkyls, and none of them to Ga or In), ωB97M-V is off by a mean of 10 kJ/mol (3.1%), and passes the marks that were set beforehand. Its changes between like molecules are 18% off, and 40 of the 40 clear ones have the right sign. The other methods' mean errors are PBE0-D3(BJ) 4.7% on 39, r²SCAN-D4 5.4% on 39, ωB97M(2) 3.3%, CCSD(T) 3.3% on 38. Cases that the two ωB97M functionals were probably fitted to don't count for those.", "check_of_the_search": "Of 139 random reactions that were searched again, with 2.5 times the effort and other random starts, 0 of 263 species and 2 of 32 saddles came out over 4 kJ/mol lower. The largest fall in a barrier was 41 kJ/mol (13%). The reaction enthalpies moved by a mean of 0.1 kJ/mol (0.04%). That leaves out 1 whose repeat hadn't ended.", "products_less_reactants": {"enthalpy_at_298_K_kJ_per_mol": {"ωB97M-V": 678.4, "PBE0-D3(BJ)": 648.7, "r²SCAN-D4": 660.1, "ωB97M(2)": 672.7, "CCSD(T)": 681.1}, "agreement": "The 5 values agree on its sign. They span 32 kJ/mol, or 5% of ωB97M-V's.", "its_parts_kJ_per_mol": {"ωB97M-V electronic energy": 686.6, "spin–orbit shift": -1.7, "PBE0-D3(BJ) zero-point energy": -10.9, "heating to 298 K": 4.4}, "PBE0-D3(BJ)_entropy_at_298_K_J_per_mol_K": 149, "ωB97M-V_Gibbs_energy_at_1_bar_kJ_per_mol": {"298 K": 634, "500 K": 604, "700 K": 573}, "D3(BJ)_dispersion's_part_of_PBE0's_value_kJ_per_mol": 2.1}, "the_broken_bond_in_PBE0-D3(BJ)": {"ligand": "F", "distances_Å": {"Si–F": 1.579}, "bond_order": 0.68, "relaxed_force_constant_N_per_m": 565, "ligand's_intrinsic_charge_e": -0.55, "ligand's_Bader_charge_e": -0.85, "electronic_energy_to_part_the_unrelaxed_fragments_kJ_per_mol": 664, "their_relaxation_afterwards_kJ_per_mol": {"the rest": -8, "the ligand": 0}}, "ceilings_on_the_rate": {"method": "A rough ceiling, as no path was searched: the equilibrium constant, times the rate at which the two products would rejoin if every collision of hard spheres 5 Å across did so, and at most kT/h. A barrier to rejoining, a change of spin or the need to line up makes the real rate lower, perhaps by powers of ten. It's the forward rate alone, in the high-pressure limit, so a small molecule at a reactor's pressure can be far slower, and a surface far faster. The rates aren't checked against measurements, and an error of 10 kJ/mol changes one 8-fold at 300 °C. The methods share their entropies, whose error can be tenfold too, and isn't in the spread.", "200 °C": {"log10_of_the_rate_per_s": {"ωB97M-V": -57.1, "PBE0-D3(BJ)": -53.8, "r²SCAN-D4": -55.1, "ωB97M(2)": -56.5, "CCSD(T)": -57.4}, "spread_across_methods_in_powers_of_ten": 3.6, "in_ωB97M-V": {"set_by": "the products' parting", "ΔH_kJ_per_mol": 679, "log10_of_the_prefactor_of_exp(−ΔH/RT)_per_s": 17.9}}, "300 °C": {"log10_of_the_rate_per_s": {"ωB97M-V": -44.1, "PBE0-D3(BJ)": -41.3, "r²SCAN-D4": -42.4, "ωB97M(2)": -43.5, "CCSD(T)": -44.3}, "spread_across_methods_in_powers_of_ten": 3.0, "in_ωB97M-V": {"set_by": "the products' parting", "ΔH_kJ_per_mol": 680, "log10_of_the_prefactor_of_exp(−ΔH/RT)_per_s": 17.9}}, "400 °C": {"log10_of_the_rate_per_s": {"ωB97M-V": -34.9, "PBE0-D3(BJ)": -32.6, "r²SCAN-D4": -33.5, "ωB97M(2)": -34.4, "CCSD(T)": -35.1}, "spread_across_methods_in_powers_of_ten": 2.5, "in_ωB97M-V": {"set_by": "the products' parting", "ΔH_kJ_per_mol": 680, "log10_of_the_prefactor_of_exp(−ΔH/RT)_per_s": 17.9}}}, "species": [{"species": "SiCpF3", "name": "(cyclopentadienyl)trifluorosilane", "formula": "C5H5F3Si", "spin": "singlet", "starts_relaxed": {"by the learned potential": 24, "by DFT, until clearly higher": 1}, "in_PBE0-D3(BJ)": {"bonds_to_the_centre": [{"ligand": "Cp", "count": 1, "binds": "by 1 of its 5 possible donor atoms", "distances_Å": {"Si–C": [1.853, 2.7, 2.7, 3.522, 3.522]}, "sum_of_those_bonds'_orders": 0.89, "relaxed_force_constant_N_per_m": 293, "ligand's_intrinsic_charge_e": -0.3}, {"ligand": "F", "count": 3, "distances_Å": {"Si–F": 1.573}, "bond_order": 0.7, "relaxed_force_constant_N_per_m": 586, "ligand's_intrinsic_charge_e": -0.54}], "angles_degrees": {"Cp–Si–F": [111, 113], "F–Si–F": [107]}, "centre's_charge_e": {"intrinsic": 1.95, "Bader": 3.21}, "dipole_moment_D": 2.16, "highest_filled_level_eV": -6.97, "orbital_gap_eV": 5.99, "zero_point_energy_kJ_per_mol": 245.0, "entropy_at_298_K_J_per_mol_K": 380, "strongest_harmonic_infrared_bands_[cm⁻¹,km/mol]": [[489, 73], [784, 148], [894, 102], [964, 217], [1049, 190]], "atoms_Å": "Si 0.000 0.000 0.000; C -2.101 1.369 -1.000; C -1.649 0.793 0.294; C -2.624 -0.298 0.563; C -3.467 -0.386 -0.486; C -3.144 0.642 -1.451; H -1.626 2.207 -1.490; H -1.506 1.512 1.108; H -2.608 -0.922 1.444; H -4.262 -1.110 -0.598; H -3.663 0.796 -2.387; F -0.027 -1.071 -1.151; F 1.083 1.083 -0.384; F 0.518 -0.720 1.307"}}, {"species": "SiCpF2", "name": "(cyclopentadienyl)difluorosilicon", "formula": "C5H5F2Si", "spin": "doublet", "⟨S²⟩_in_ωB97M-V": 0.751, "starts_relaxed": {"by the learned potential": 32, "by DFT, until clearly higher": 2}, "in_PBE0-D3(BJ)": {"bonds_to_the_centre": [{"ligand": "Cp", "count": 1, "binds": "by 1 of its 5 possible donor atoms", "distances_Å": {"Si–C": [1.902, 2.667, 2.667, 3.42, 3.42]}, "sum_of_those_bonds'_orders": 0.95, "relaxed_force_constant_N_per_m": 218, "ligand's_intrinsic_charge_e": -0.28}, {"ligand": "F", "count": 2, "distances_Å": {"Si–F": 1.599}, "bond_order": 0.7, "relaxed_force_constant_N_per_m": 501, "ligand's_intrinsic_charge_e": -0.55}], "angles_degrees": {"Cp–Si–F": [109], "F–Si–F": [105]}, "centre's_charge_e": {"intrinsic": 1.38, "Bader": 2.35}, "centre's_intrinsic_spin_population": 0.8, "dipole_moment_D": 1.84, "highest_filled_level_eV": -6.76, "orbital_gap_eV": 4.04, "zero_point_energy_kJ_per_mol": 234.1, "entropy_at_298_K_J_per_mol_K": 370, "strongest_harmonic_infrared_bands_[cm⁻¹,km/mol]": [[713, 76], [828, 104], [854, 66], [897, 134], [942, 102]], "atoms_Å": "Si 0.000 0.000 0.000; C 3.374 -0.048 -0.553; C 2.409 0.886 -0.724; C 1.582 0.928 0.501; C 2.250 -0.007 1.432; C 3.277 -0.598 0.776; H 4.103 -0.346 -1.294; H 2.217 1.476 -1.608; H 1.255 1.900 0.879; H 1.920 -0.200 2.442; H 3.921 -1.368 1.175; F -0.797 0.887 -1.065; F -0.967 -0.083 1.270"}}, {"species": "F", "name": "fluorine atom", "formula": "F", "smiles": "[F]", "spin": "doublet", "⟨S²⟩_in_ωB97M-V": 0.752}], "run_times": ["search over shapes, conformers and spins, with the learned potential OrbMol-v2, 2 runs (13 to 14 atoms): 51 to 56 s each on 4 vCPUs (AMD EPYC).", "PBE0-D3(BJ) relaxations and vibrations, in the DFT code (14 atoms): 100 s on 8 vCPUs (AMD EPYC).", "single points in four functionals, with PBE0's charges and bond orders, in the DFT code (14 atoms): 68 s on 8 vCPUs (AMD EPYC).", "PBE0-D3(BJ) relaxations and vibrations, in the DFT code, 2 runs (1 to 13 atoms): 4 to 254 s each on 4 vCPUs (AMD EPYC).", "single points in four functionals, with PBE0's charges and bond orders, in the DFT code, 2 runs (1 to 13 atoms): 3 to 103 s each on 4 vCPUs (AMD EPYC).", "CCSD(T) in a triple-zeta basis, and MP2 in a quadruple-zeta one, in the DFT code, 2 runs (13 to 14 atoms): 244 to 730 s each on 16 vCPUs (AMD EPYC).", "CCSD(T) in a triple-zeta basis, and MP2 in a quadruple-zeta one, in the DFT code (1 atoms): 4 s on 4 vCPUs (AMD EPYC).", "PBE0-D3(BJ) single points of the two unrelaxed fragments, in the DFT code (13 atoms): 10 s on 4 vCPUs (AMD EPYC)."]}